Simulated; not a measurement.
{"title": "Diffusion of V through Re, by vacancies", "series": ["Guests in Re, on the host's site", "V in elemental metals, on the host's site"], "method": "Plane-wave PAW DFT in our DFT code, in a neutral periodic cell of the ideal crystal, of fixed size, at 0 K, with no zero-point energy or spin–orbit coupling. The learned potential PET-OMat-S 1.0 proposed starting structures, and gives none of the values. r²SCAN relaxed them with quicker settings: a 2×2×2 k-mesh, a smearing of 0.2 eV, coarser grids, larger cores for a host's late metals, and plane waves that fade out around 390 eV. r²SCAN's energies are single points at those structures, on a 6×6×5 mesh (interpolated from a coarser one) with that cutoff at 450 eV and a search for lower electronic and magnetic states, and are extrapolated from a smearing of 0.1 eV to none. PBEsol, RPBE and optB86b-vdW gave single points on the coarse mesh, with spin only where r²SCAN has moments and with those structures stretched to each one's own lattice, and take r²SCAN's correction for the mesh.", "search": "The potential found 8 forms and tried 33 paths between them. r²SCAN then made 9 relaxations, screened the saddles that could matter by single points, and made 6 climbing-image elastic bands, from bent starts. No saddle's vibrations were calculated. The search allows one vacancy, within 5.0 Å of the guest, and at most one host atom on a wrong site, so it leaves out clusters of vacancies. This is diffusion through the perfect lattice, while in a real film grain boundaries are often much faster.", "definitions": "The migration barrier is the highest saddle of the lowest path found on which the guest can travel without end, over the defect's lowest form. The pair has to travel as a whole, so the vacancy must also get round the guest, or leave it and come back. A binding energy is positive where the two attract. The activation energies are the highest saddle over the lone guest on its site, with and without the cost of making the vacancy, and hold at low temperature while few guests are paired. But where a vacancy costs less than the binding energy, most guests on these sites are paired in equilibrium, so the one with equilibrium vacancies counts from the pair, and equals the migration barrier. Clusters aren't allowed for. A guest that prefers another sort of site has to pay that difference too. A removed host atom joins the host. A relaxation volume is by how much the defect would swell the crystal at a fixed shape (which the bulk modulus also assumes), and directions are on the conventional cell's three axes.", "known_errors": "Against measurements, the main method's activation energies were 7% off on average (0.23 eV, and at worst 32% too low, for Pt in Pt) for self-diffusion in 9 metals, and 6% off on average (0.22 eV, and at worst 17% too high, for Al in Zr) for 14 solutes in Ni, W, Ti and Zr. Differences between guests in one host were off by 0.28 eV, which is 74% of their mean size, and 10 of the 11 over 0.3 eV had the right sign. That misses our mark for the differences. The barrier wasn't checked apart from the other terms. In tests, a final mesh 1.6 times as dense moved 9 barriers by 0.01 eV on average (0.4% of their size, and 0.03 eV at most), and 21 vacancies' formation energies by 0.03 eV on average (1.4% of their size, and 0.13 eV at most). Cells of twice the size moved 14 barriers by 0.09 eV on average (3.0% of their size, and 0.39 eV at most), and 12 vacancies' formation energies by 0.07 eV on average (2.3% of their size, and 0.29 eV at most). VASP in our DFT code's place moved 7 barriers by 0.01 eV on average (0.3% of their size, and 0.02 eV at most), and 4 vacancies' formation energies by 0.01 eV on average (0.3% of their size, and 0.02 eV at most). The search can miss a lower path or form. Of 53 routes that a test searched again, twice as hard and with other potentials, 4 ended with a saddle or a resting form over 0.1 eV lower, and 2 with one that much higher, by up to 23% of the barrier. Binding energies are less sure in proportion. The denser mesh moved 7 of them by 0.03 eV on average (9% of their size, and 0.06 eV at most), and the larger cells moved 10 by 0.04 eV (10%, and 0.14 eV at most).", "host": {"name": "Re", "structure": "hexagonal close-packed", "space_group": "P6_3/mmc (194)", "r²SCAN lattice constants, Å": [2.759, 2.759, 4.46], "r²SCAN bulk modulus, GPa": 387, "supercell": "96 sites, at least 11.04 Å from their images"}, "values": {"migration barrier, eV": {"r²SCAN": 1.46, "PBEsol": 1.56, "RPBE": 1.43, "optB86b-vdW": 1.53}, "vacancy's formation energy, eV": {"r²SCAN": 3.25, "PBEsol": 3.49, "RPBE": 3.13, "optB86b-vdW": 3.33}, "activation energy with equilibrium vacancies, eV": {"r²SCAN": 4.58, "PBEsol": 4.93, "RPBE": 4.45, "optB86b-vdW": 4.74}, "binding energy of the lowest pair, eV": {"r²SCAN": 0.14, "PBEsol": 0.12, "RPBE": 0.11, "optB86b-vdW": 0.12}, "activation energy at a fixed concentration of vacancies, eV": {"r²SCAN": 1.32, "PBEsol": 1.44, "RPBE": 1.32, "optB86b-vdW": 1.4}, "r²SCAN binding energy of a pair 4.77 Å apart, partly with the quicker settings, eV": 0.0, "the path's highest hop that moves the guest": {"in which": "the guest moves 2.49 Å", "its top over the lowest pair, eV": {"r²SCAN": 0.56, "PBEsol": 0.7, "RPBE": 0.58, "optB86b-vdW": 0.71}}, "directions": "That barrier is for travel in all three dimensions.", "agreement": "r²SCAN, PBEsol, RPBE and optB86b-vdW put the migration barrier from 1.43 to 1.56 eV, a spread of 9% of r²SCAN's value."}, "rates": {"about": "Each is log₁₀ of a rate in s⁻¹, as ν exp(−E/kT) with that functional's energy. ν is 2.3 THz, the frequency in a sine-shaped well of the limiting hop's r²SCAN height, length and mass. That leaves out the entropy and the number of equivalent hops, which can add two or more decades, and an error of 0.1 eV is 0.75 decades at 400 °C.", "one pair's passages over the highest saddle": {"100 °C": {"r²SCAN": -7.4, "PBEsol": -8.7, "RPBE": -6.9, "optB86b-vdW": -8.2}, "400 °C": {"r²SCAN": 1.4, "PBEsol": 0.7, "RPBE": 1.7, "optB86b-vdW": 0.9}, "800 °C": {"r²SCAN": 5.5, "PBEsol": 5.0, "RPBE": 5.7, "optB86b-vdW": 5.2}}, "one guest atom's, with equilibrium vacancies": {"100 °C": {"r²SCAN": -49.5, "PBEsol": -54.3, "RPBE": -47.7, "optB86b-vdW": -51.7}, "400 °C": {"r²SCAN": -21.9, "PBEsol": -24.6, "RPBE": -20.9, "optB86b-vdW": -23.1}, "800 °C": {"r²SCAN": -9.1, "PBEsol": -10.8, "RPBE": -8.5, "optB86b-vdW": -9.9}}}, "the lowest form, in r²SCAN": {"form": "The guest is on a site of Re, 0.16 Å from its centre. Empty site: Re (4.6 Å from the guest).", "guest's nearest atoms' distances, Å": {"Re": [2.63, 2.65, 2.65, 2.74, 2.74, 2.76, 2.76, 2.77, 2.77, 2.86, 2.88, 2.88]}, "guest's Bader charge, e": 1.08, "guest's Bader volume, Å³": 9.4, "guest's moment, μB": 0.0, "relaxation volume, Å³": -5.6, "atoms around the guest (x y z from it, Å)": "Re 1.38 -0.80 -2.10; Re -0.02 1.62 -2.10; Re -1.41 -0.79 -2.10; Re 1.36 -2.37 0.20; Re 2.74 0.01 0.20; Re -1.39 -2.37 0.20; Re 1.36 2.39 0.20; Re -2.76 0.01 0.20; Re -1.38 2.39 0.20; Re 1.31 -0.75 2.43; Re -1.35 -0.76 2.43; Re -0.01 1.55 2.43"}, "the highest saddle, in r²SCAN": {"on a hop in which": "an atom of Re moves 2.67 Å", "that atom's nearest atoms' distances, Å": {"V": [2.5], "Re": [2.51, 2.55, 2.56, 2.96, 2.98, 3.06, 3.08]}, "guest's nearest atoms' distances, Å": {"Re": [2.5, 2.63, 2.64, 2.68, 2.69, 2.69, 2.71, 2.76, 2.77, 2.83, 2.89]}, "guest's Bader charge, e": 1.03, "guest's Bader volume, Å³": 9.3, "guest's moment, μB": 0.0, "relaxation volume, Å³": -4.4, "atoms around the guest (x y z from it, Å)": "Re 2.20 -0.36 -1.13; Re -2.63 0.01 -0.06; Re -1.21 -0.81 2.20; Re -1.13 -0.77 -2.30; Re -1.21 -2.40 -0.07; Re -1.19 2.41 -0.08; Re 0.17 1.61 2.18; Re 0.21 1.53 -2.29; Re 1.59 -0.76 2.14; Re 1.59 2.33 -0.08; Re 1.49 -2.48 0.02"}, "path": {"about": "Energies here are r²SCAN's with the quicker settings, over form A, which is the lowest with the final ones. These hops can be repeated without end, and each round advances the guest by 2.23 Å along [0 0 1] on average.", "forms": {"A": {"energy, eV": 0.0, "form": "The guest is on a site of Re, 0.16 Å from its centre. Empty site: Re (4.6 Å from the guest)."}, "B": {"energy, eV": 0.1, "form": "The guest is on a site of Re, 0.14 Å from its centre. Empty site: Re (2.7 Å from the guest)."}, "C": {"energy, eV": 0.12, "form": "The guest is on a site of Re, 0.12 Å from its centre. Empty site: Re (2.6 Å from the guest)."}}, "hops": [{"from": "B", "to": "C", "in which": "an atom of Re moves 2.67 Å", "top, eV": 1.56}, {"from": "C", "to": "C", "in which": "the guest moves 2.49 Å", "top, eV": 0.69}, {"from": "C", "to": "B", "in which": "an atom of Re moves 2.67 Å", "top, eV": 1.56}]}, "run_times": ["r²SCAN relaxation of the perfect supercell, in our DFT code (96 atoms): 49 s on 16 vCPUs (AMD EPYC).", "r²SCAN single points at the full cutoff, on the fine mesh with a search for lower electronic states, and on the coarse mesh, in our DFT code, 2 runs (95 to 96 atoms): 520 to 532 s each on 16 vCPUs (AMD EPYC).", "single points in PBEsol, RPBE, optB86b-vdW, in our DFT code, 2 runs (95 to 96 atoms): 114 to 126 s each on 8 vCPUs (AMD EPYC).", "relaxations of a reference crystal or molecule in each functional, in our DFT code, 4 runs (1 to 2 atoms): 6 to 14 s each on 8 vCPUs (AMD EPYC).", "a search for forms and paths with the learned potential PET-OMat-S 1.0, which only proposes structures (95 atoms): 217 s on 8 vCPUs (AMD EPYC).", "a stretch of the search for the lowest path, which is many r²SCAN relaxations and elastic bands, in our DFT code (95 atoms): 101 s on one H100.", "r²SCAN single points at the full cutoff, on the fine mesh with a search for lower electronic states, and on the coarse mesh, in our DFT code, 5 runs (95 to 96 atoms): 36 to 49 s each on one H100.", "single points in PBEsol, RPBE, optB86b-vdW, in our DFT code, 2 runs (95 to 96 atoms): 15 to 29 s each on one H100.", "a search for single sites' forms with the learned potential PET-OMat-S 1.0, which only proposes structures, 2 runs (95 to 96 atoms): 49 to 129 s each on 4 vCPUs (AMD EPYC).", "r²SCAN relaxations of one site, in our DFT code, 2 runs (95 to 96 atoms): 41 to 199 s each on 8 vCPUs (AMD EPYC, AMD EPYC 9755)."]}